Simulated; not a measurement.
{"material": "amorphous SiO₂/largely crystalline HfO₂ with an oxide layer of 75% Zr and 25% Nb", "family": "dipole layers between amorphous silica and largely crystalline hafnia", "design": {"dopant": "Nb", "codopant": "Zr", "share": 75}, "added_cations_1e14_per_cm2": {"Nb": 1.81, "Zr": 5.44}, "method": "Learned potentials made this structure. NEP89 quenched the two films, and PET-MAD relaxed them, and then, with every mass set to 25 u, melted the middle of the stack at 5000 K, held it at 3200 K for 4.5 ps, cooled it to 1400 K in 9 ps and then to 100 K, and relaxed it. r²SCAN at 500 eV (PAW, Γ point, dipole correction) then relaxed it for up to 12 steps, towards 0.12 eV/Å. Atoms tagged 0 stayed where the potentials put them, and those tagged 2 moved as one body. The undoped stacks' and crystalline oxides' values were calculated beforehand in the DFT code, with the same PAW files. A threshold shift is the vacuum step of a blank, which is the same stack with a layer of HfO₂, less this stack's.", "check_against_measurements": "This method missed its check: for six elements, differences between mean shifts were 0.32 V off, where 0.25 was allowed and predicting no change gives 0.44. That supports a large change's direction, and not its size. The other quantities are unchecked. No measured shift was compared for Nb. No measured shift was compared for Zr.", "limits": "There is no silicon channel, gate metal or fixed charge, and the layer was put at the interface by hand. The potentials have no explicit long-range electrostatics. PET-MAD's energies favour large dipoles more than r²SCAN's do, so it probably exaggerates differences between layers. The slab's free faces can set its gap. The melt's height is fixed by an assumed volume for each oxide, which the added thickness mostly repeats.", "note": "This is one small glass. Its step scatters from glass to glass by 0.6 to 1.2 V, depending on the layer, so only the mean of many is a prediction. A state's shares are as the DFT code divides it among the atoms, and another division would give other shares.", "zero_of_the_shifts": "The blank only adds HfO₂ to HfO₂, which should shift nothing, yet its vacuum step lies 0.26 ± 0.05 V from that of the stack with no layer, for an unknown cause. So the zero of these shifts is unsure by about that much, and those from the blank were mostly more negative than the measured ones. This layer's mean shift is negative from the blank and positive from the stack with no layer, so the calculation doesn't show which way it moves a threshold.", "threshold_shift_of_all_cells_V": {"mean": -0.087, "standard_error": 0.065, "cells": 128, "mean_from_the_stack_with_no_layer": 0.178}, "r2SCAN": {"vacuum_step_hafnia_less_silica_eV": -0.843, "slab_gap_eV": 3.741, "highest_filled_state_shares": {"O": 0.95, "Si": 0.0, "Hf": 0.04, "Zr": 0.01, "Nb": 0.0}, "lowest_empty_state_shares": {"O": 0.3, "Si": 0.03, "Hf": 0.01, "Zr": 0.05, "Nb": 0.61}, "threshold_shift_V": -0.802, "largest_force_left_eV_per_angstrom": 0.112, "dopants": {"Nb": {"effective_coordination_number": 4.61, "oxygen_bond_angstrom": 1.926, "share_of_its_oxygens_on_Si": 0.45, "share_of_its_oxygens_on_Hf": 0.27}, "Zr": {"effective_coordination_number": 5.08, "oxygen_bond_angstrom": 2.072, "share_of_its_oxygens_on_Si": 0.35, "share_of_its_oxygens_on_Hf": 0.43}}, "Si_O_Si_bridges": 41, "oxygens_on_one_Si": 14, "O_O_bonds": 0}, "structure_from_the_learned_potentials": {"cell_angstrom": [10.5, 10.5, 29.0], "elements": "O O O O O O Si Si Si O O O Si O Si Si Si Si O O O O O Si O O O Si O O Si O O O Si O O O Si O O Si O O O O O Si Si O Si O O O O O Si O O Si O Si O Si Si Si O O Si O O O O Hf Hf O Hf Hf O O Hf O O O Hf O O O O O O O Hf O Hf O O O O O Hf Hf O O O Hf Hf Hf O Hf O Hf O O O Hf O Hf O O O O O Hf O O O O O Hf O O Hf O Hf O O O Hf O O Hf Hf O O O O O O O O O O O Zr Nb O Zr O Zr Nb O Zr Zr O O O O Zr", "tags": "1100110000001101000110000111010110110110110000010000101110000101010101111222211212222121212221212122212221121111211212122121111222121111111122121111111111111111111111111", "positions_angstrom": [[7.969, 2.813, 14.246], [3.13, 5.223, 10.266], [2.245, 6.961, 5.826], [9.739, 0.756, 5.039], [0.789, 1.091, 10.765], [7.181, 9.783, 9.825], [4.377, 3.445, 6.607], [8.325, 4.834, 6.388], [2.793, 5.748, 6.754], [3.972, 4.904, 5.975], [1.731, 2.239, 8.678], [9.006, 8.667, 5.367], [3.609, 7.967, 12.356], [4.596, 7.289, 13.487], [6.05, 4.673, 8.616], [7.736, 9.648, 11.358], [5.438, 9.182, 6.444], [8.047, 7.608, 6.164], [8.058, 1.578, 6.81], [1.82, 3.223, 11.092], [3.895, 7.604, 10.733], [2.16, 9.079, 7.577], [0.265, 2.458, 6.616], [9.608, 6.411, 8.399], [4.755, 3.789, 8.168], [7.283, 4.119, 9.63], [8.582, 4.28, 11.943], [10.492, 10.269, 11.04], [3.973, 8.956, 5.768], [0.661, 3.948, 18.004], [6.451, 1.424, 6.688], [6.482, 10.227, 12.286], [0.926, 5.547, 11.833], [10.213, 9.863, 7.246], [8.751, 4.339, 10.33], [9.92, 3.267, 9.87], [1.187, 9.284, 5.169], [5.507, 6.002, 9.352], [2.26, 4.691, 11.486], [9.506, 5.06, 7.5], [9.353, 5.886, 9.939], [8.711, 4.143, 13.565], [5.422, 9.258, 8.087], [1.712, 4.614, 7.226], [3.032, 2.526, 6.494], [6.487, 8.022, 6.037], [5.645, 2.652, 5.976], [3.953, 6.426, 9.593], [9.346, 2.083, 5.95], [3.34, 6.514, 8.067], [2.411, 8.58, 6.041], [6.914, 4.845, 7.235], [3.88, 9.573, 12.446], [8.411, 7.38, 7.773], [0.27, 9.301, 9.726], [8.968, 0.236, 11.378], [0.869, 2.5, 10.044], [0.404, 7.352, 8.17], [8.251, 6.157, 5.451], [1.647, 2.975, 7.248], [6.047, 0.08, 5.884], [3.748, 0.142, 16.077], [5.942, 1.275, 8.221], [4.911, 0.22, 11.926], [10.173, 9.781, 5.626], [5.851, 10.41, 9.131], [8.738, 3.546, 5.466], [4.803, 0.247, 10.301], [0.667, 8.96, 8.19], [4.518, 1.71, 12.463], [3.577, 1.047, 14.725], [4.062, 7.062, 17.691], [6.491, 3.69, 17.833], [2.002, 4.421, 22.428], [8.999, 4.415, 22.434], [0.25, 0.28, 22.137], [0.256, 7.004, 23.53], [7.374, 7.804, 19.866], [1.938, 9.384, 20.333], [7.254, 5.53, 22.15], [0.409, 7.885, 19.801], [7.254, 0.281, 22.143], [5.505, 5.861, 23.961], [0.235, 3.001, 21.946], [3.752, 1.752, 23.529], [8.849, 4.075, 16.625], [2.001, 0.612, 23.946], [3.847, 9.05, 15.667], [5.499, 3.049, 23.914], [0.246, 9.267, 18.281], [2.011, 8.304, 23.893], [3.77, 8.254, 21.941], [0.247, 1.753, 23.528], [0.813, 5.428, 16.001], [3.76, 7.006, 23.529], [5.45, 6.934, 19.909], [9.006, 8.302, 23.906], [9.2, 6.786, 19.92], [2.006, 5.865, 23.952], [1.994, 3.051, 23.896], [5.506, 9.666, 22.425], [9.256, 5.627, 18.007], [9.002, 0.606, 23.954], [3.755, 0.281, 22.135], [5.51, 8.303, 23.904], [7.05, 2.984, 19.678], [5.725, 0.101, 18.642], [5.505, 4.416, 22.437], [5.596, 9.434, 20.352], [3.68, 3.179, 19.842], [1.949, 4.202, 20.39], [5.419, 5.568, 18.345], [5.497, 0.606, 23.952], [7.561, 1.127, 19.282], [8.886, 7.008, 16.622], [7.25, 1.752, 23.536], [5.724, 5.671, 16.245], [9.001, 9.666, 22.427], [7.229, 9.114, 18.333], [9.009, 5.859, 23.958], [3.76, 3.002, 21.948], [8.824, 9.398, 14.492], [3.758, 5.528, 22.144], [1.787, 0.112, 18.647], [2.366, 0.517, 16.826], [10.399, 1.535, 15.332], [2.284, 6.915, 19.62], [8.993, 3.05, 23.912], [7.248, 2.999, 21.951], [2.004, 9.67, 22.421], [8.97, 3.837, 19.916], [0.252, 5.527, 22.144], [3.833, 8.159, 19.798], [2.234, 1.8, 19.634], [8.954, 10.354, 18.457], [10.413, 1.264, 18.84], [0.469, 6.629, 18.162], [3.072, 4.512, 12.892], [0.403, 2.996, 19.757], [9.001, 9.339, 20.29], [0.25, 8.252, 21.944], [7.258, 7.006, 23.536], [6.897, 4.091, 15.839], [7.26, 8.251, 21.946], [7.833, 5.331, 14.316], [3.609, 4.441, 18.23], [2.158, 7.412, 12.829], [6.448, 7.971, 15.27], [0.533, 9.346, 12.221], [5.136, 0.57, 16.779], [2.198, 3.436, 14.978], [3.768, 9.775, 18.609], [5.169, 1.823, 19.559], [5.216, 3.32, 14.861], [2.243, 5.872, 17.544], [4.706, 7.388, 15.417], [10.21, 6.886, 13.834], [8.39, 7.495, 14.869], [3.028, 6.228, 15.484], [8.675, 0.795, 14.923], [3.75, 2.74, 13.991], [10.273, 4.127, 14.02], [10.468, 7.465, 12.025], [1.562, 5.621, 14.144], [8.465, 8.229, 11.734], [7.344, 6.115, 18.553], [5.493, 4.288, 20.25], [8.18, 0.628, 16.741], [0.302, 3.368, 15.981]]}, "structure_after_r2SCAN": {"cell_angstrom": [10.5, 10.5, 29.0], "elements": "O O O O O O Si Si Si O O O Si O Si Si Si Si O O O O O Si O O O Si O O Si O O O Si O O O Si O O Si O O O O O Si Si O Si O O O O O Si O O Si O Si O Si Si Si O O Si O O O O Hf Hf O Hf Hf O O Hf O O O Hf O O O O O O O Hf O Hf O O O O O Hf Hf O O O Hf Hf Hf O Hf O Hf O O O Hf O Hf O O O O O Hf O O O O O Hf O O Hf O Hf O O O Hf O O Hf Hf O O O O O O O O O O O Zr Nb O Zr O Zr Nb O Zr Zr O O O O Zr", "tags": "1100110000001101000110000111010110110110110000010000101110000101010101111222211212222121212221212122212221121111211212122121111222121111111122121111111111111111111111111", "positions_angstrom": [[7.949, 2.814, 14.106], [3.192, 5.111, 10.183], [2.245, 6.961, 5.826], [9.739, 0.756, 5.039], [0.728, 1.086, 10.708], [7.2, 9.839, 9.797], [4.377, 3.445, 6.607], [8.325, 4.834, 6.388], [2.793, 5.748, 6.754], [3.972, 4.904, 5.975], [1.731, 2.239, 8.678], [9.006, 8.667, 5.367], [3.578, 7.958, 12.331], [4.588, 7.252, 13.403], [6.05, 4.673, 8.616], [7.711, 9.649, 11.339], [5.438, 9.182, 6.444], [8.047, 7.608, 6.164], [8.058, 1.578, 6.81], [1.727, 3.224, 11.1], [3.826, 7.553, 10.715], [2.16, 9.079, 7.577], [0.265, 2.458, 6.616], [9.608, 6.411, 8.399], [4.755, 3.789, 8.168], [7.265, 4.087, 9.603], [8.583, 4.255, 11.857], [10.446, 10.273, 11.033], [3.973, 8.956, 5.768], [0.655, 3.988, 17.847], [6.451, 1.424, 6.688], [6.436, 10.207, 12.243], [0.958, 5.627, 11.653], [10.213, 9.863, 7.246], [8.74, 4.323, 10.264], [9.892, 3.255, 9.772], [1.187, 9.284, 5.169], [5.524, 6.014, 9.339], [2.25, 4.691, 11.395], [9.506, 5.06, 7.5], [9.32, 5.878, 9.914], [8.715, 4.14, 13.465], [5.422, 9.258, 8.087], [1.712, 4.614, 7.226], [3.032, 2.526, 6.494], [6.487, 8.022, 6.037], [5.645, 2.652, 5.976], [3.958, 6.391, 9.58], [9.346, 2.083, 5.95], [3.34, 6.514, 8.067], [2.411, 8.58, 6.041], [6.914, 4.845, 7.235], [3.844, 9.564, 12.398], [8.411, 7.38, 7.773], [0.227, 9.288, 9.719], [8.934, 0.25, 11.422], [0.829, 2.499, 10.012], [0.404, 7.352, 8.17], [8.251, 6.157, 5.451], [1.647, 2.975, 7.248], [6.047, 0.08, 5.884], [3.714, 0.157, 15.911], [5.942, 1.275, 8.221], [4.872, 0.208, 11.872], [10.173, 9.781, 5.626], [5.845, 10.413, 9.119], [8.738, 3.546, 5.466], [4.755, 0.192, 10.252], [0.667, 8.96, 8.19], [4.505, 1.722, 12.338], [3.538, 1.032, 14.547], [4.09, 7.085, 17.51], [6.497, 3.692, 17.666], [1.994, 4.424, 22.218], [8.991, 4.418, 22.225], [0.242, 0.283, 21.927], [0.247, 7.008, 23.32], [7.362, 7.822, 19.659], [1.929, 9.393, 20.125], [7.245, 5.533, 21.94], [0.387, 7.914, 19.591], [7.245, 0.284, 21.934], [5.496, 5.864, 23.751], [0.226, 3.004, 21.736], [3.743, 1.755, 23.32], [8.846, 4.067, 16.458], [1.992, 0.615, 23.737], [3.81, 9.062, 15.531], [5.491, 3.052, 23.704], [0.232, 9.297, 18.068], [2.002, 8.308, 23.683], [3.761, 8.257, 21.731], [0.238, 1.756, 23.319], [0.768, 5.419, 15.868], [3.752, 7.01, 23.319], [5.444, 6.946, 19.729], [8.998, 8.305, 23.697], [9.191, 6.803, 19.724], [1.998, 5.868, 23.743], [1.986, 3.054, 23.686], [5.497, 9.67, 22.215], [9.257, 5.636, 17.818], [8.994, 0.61, 23.744], [3.746, 0.284, 21.925], [5.502, 8.306, 23.694], [7.05, 2.982, 19.505], [5.719, 0.124, 18.443], [5.497, 4.419, 22.227], [5.587, 9.446, 20.137], [3.672, 3.178, 19.642], [1.946, 4.214, 20.183], [5.426, 5.57, 18.184], [5.488, 0.609, 23.742], [7.561, 1.141, 19.077], [8.866, 7.011, 16.435], [7.241, 1.756, 23.327], [5.716, 5.66, 16.074], [8.993, 9.669, 22.218], [7.224, 9.133, 18.124], [9.0, 5.862, 23.748], [3.751, 3.005, 21.738], [8.785, 9.384, 14.287], [3.749, 5.532, 21.935], [1.765, 0.133, 18.457], [2.336, 0.568, 16.65], [10.39, 1.54, 15.102], [2.279, 6.932, 19.405], [8.984, 3.053, 23.702], [7.239, 3.003, 21.742], [1.995, 9.674, 22.211], [8.961, 3.849, 19.737], [0.243, 5.53, 21.934], [3.829, 8.177, 19.586], [2.214, 1.81, 19.454], [8.943, 10.38, 18.24], [10.402, 1.305, 18.591], [0.449, 6.67, 17.966], [3.043, 4.54, 12.81], [0.396, 3.003, 19.571], [8.997, 9.356, 20.076], [0.241, 8.255, 21.734], [7.249, 7.01, 23.326], [6.871, 4.074, 15.688], [7.251, 8.254, 21.736], [7.822, 5.332, 14.18], [3.614, 4.447, 18.042], [2.118, 7.446, 12.818], [6.41, 7.997, 15.166], [0.522, 9.374, 12.205], [5.103, 0.614, 16.597], [2.199, 3.416, 14.896], [3.755, 9.797, 18.406], [5.171, 1.834, 19.368], [5.194, 3.288, 14.742], [2.221, 5.87, 17.395], [4.686, 7.394, 15.346], [10.171, 6.858, 13.711], [8.338, 7.493, 14.701], [2.993, 6.234, 15.37], [8.672, 0.793, 14.706], [3.719, 2.741, 13.868], [10.28, 4.123, 13.887], [10.479, 7.494, 11.94], [1.539, 5.647, 14.047], [8.446, 8.224, 11.654], [7.341, 6.13, 18.361], [5.481, 4.298, 20.052], [8.174, 0.646, 16.528], [0.292, 3.342, 15.841]]}, "run_times": ["melt and quench of 2 cells with the learned potential PET-MAD, 64 runs (169 atoms): 2,537 to 5,374 s each on 4 vCPUs (AMD EPYC, Intel Xeon).", "r²SCAN relaxation, 128 runs (169 atoms): 93 to 1,081 s each on 16 vCPUs (AMD EPYC, Intel Xeon).", "HSE06 single point, 4 runs (169 atoms): 486 to 819 s each on 16 vCPUs (AMD EPYC, Intel Xeon)."]}